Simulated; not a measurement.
{"formula": "Ti2GaN", "space_group": "P6_3/mmc", "property": "relaxed structure and ground state", "method": {"name": "revPBE+D3", "program": "dft", "in_general": "The crystal is relaxed with density functional theory in a plane-wave PAW code, using revPBE+D3, with spin. That is revPBE, a GGA functional, with the D3(BJ) correction for dispersion forces. DFT starts from a learned potential's guess (PET-MAD or PET-OMat) where that lies near the starting structure, and from the starting structure too where the guess goes far. A few collinear magnetic orders are tried wherever a moment survives, and the relaxation keeps the starting symmetry unless such an order lowers it. All this is at 0 K, for perfectly ordered crystals, without zero-point energy, spin–orbit coupling or a Hubbard U."}, "structure": {"cell": {"a": 2.956, "c": 13.117}, "sites": [["Ti", "4f", "1/3", "2/3", 0.5878], ["Ga", "2c", "1/3", "2/3", 0.25], ["N", "2a", 0, 0, 0]], "relaxed_in": "revPBE+D3", "starting_structure": "a calculated one from the Materials Project", "before_relaxation": {"space_group": "P6_3/mmc", "cell": {"a": 3.001, "c": 13.27}, "sites": [["Ti", "4f", "1/3", "2/3", 0.5872], ["Ga", "2c", "1/3", "2/3", 0.25], ["N", "2a", 0, 0, 0]]}}, "values": {"volume_Å3_per_atom": 12.41, "density_g_per_cm3": 6.0, "formation_energy_eV_per_atom": -1.291, "band_gap_eV": 0.0, "magnetic_order": "none"}, "notes_on_the_results": {"notes": ["Relaxed Ti₂GaN: space group P6_3/mmc, 8 atoms in the primitive cell, 12.41 Å³ per atom, 6.00 g/cm³", "Neighbours: Ti has 3 N at 2.06 Å, 3 Ga at 2.73 Å and 9 Ti (3 at 2.87 and 6 at 2.96 Å). Ga has 6 Ti at 2.73 Å and 6 Ga at 2.96 Å [anticuboctahedron]. N has 6 Ti at 2.06 Å [NTi₆ octahedron].", "Formation energy: −1.291 eV per atom, from ω-Ti (space group P6/mmm; revPBE+D3 puts this form 19 meV per atom lower than hcp Ti), α-Ga (space group Cmce) and N₂ molecules.", "Magnetism: no moments. No lower state came from starting with parallel spins.", "Band gap (revPBE+D3): none, so it is a metal. The density of states at the Fermi level, averaged over about 0.1 eV, is 0.39 per eV per atom."]}, "run_times": {"this_calculation": ["revPBE+D3 single point, 5 runs (8 atoms): from 4 s (432 k-points, light settings) to 7 s (1,156 k-points) on 4 vCPUs (AMD EPYC), summing to 27 s.", "revPBE+D3 relaxation, 2 runs (8 atoms): 10 s (432 k-points, 6 steps) and 10 s (1,156 k-points, 4 steps) on 4 vCPUs (AMD EPYC).", "revPBE+D3 single point with band energies (8 atoms, 507 k-points, bands at 174 k-points): 8 s on 4 vCPUs (AMD EPYC).", "s-dftd3, D3 dispersion energies at several volumes (8 atoms): 1 s on 4 vCPUs (Intel Xeon).", "Together these used 3.7 vCPU-minutes."]}}